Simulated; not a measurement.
{"formula": "C18H20O2", "space_group": "P-1", "property": "relaxed structure and formation energy", "method": {"name": "r²SCAN+rVV10", "program": "dft", "known_error": "On molecular and organic crystals with hydrogen in our tests, none with a Hubbard U, it put 14 formation energies 0.1 eV per atom below their measured enthalpies, and made volumes 5% too small, on average. Its competing phases and elements may have used any of our builds. Put on one zero, their energies agreed within 0.13 meV per atom in nine of ten, but about one magnetic run in fifty ended in another state."}, "notes": ["The hull is built from a list of measured and predicted phases of these elements, in the same method. Most of those were relaxed by a learned potential and then loosely by DFT, which in a few left the potential's cell as it was.", "The formation energy leaves out zero-point energy, which matters with so much hydrogen.", "The cohesive energy is relative to free atoms, and not to free molecules.", "An organic compound can lie far above the hull and still keep, since its bonds change only over high barriers.", "The groups are judged by their atoms' distances, and leave out bonds to metals.", "A label such as C1 counts that element's sites, in the structure's order.", "The formation energy is relative to graphite, H₂ molecules and O₂ molecules.", "Our list of phases has no other structure of this formula, so none was compared.", "In a crystal of molecules, the gap in r²SCAN+rVV10 was typically 35 to 45% narrower than by G₀W₀ in our tests."], "structure": {"cell": {"a": 6.122, "b": 10.753, "c": 11.197, "alpha": 101.13, "beta": 104.16, "gamma": 103.27}, "sites": [["C", "2i", 0.0374, 0.234, 0.0777], ["C", "2i", 0.0506, 0.3791, 0.6078], ["C", "2i", 0.065, 0.3248, 0.9898], ["C", "2i", 0.0703, 0.9454, 0.7683], ["C", "2i", 0.0882, 0.4396, 0.3136], ["C", "2i", 0.1127, 0.0347, 0.6957], ["C", "2i", 0.1287, 0.5607, 0.3992], ["C", "2i", 0.1275, 0.6233, 0.7814], ["C", "2i", 0.1568, 0.712, 0.1234], ["C", "2i", 0.1711, 0.761, 0.8694], ["C", "2i", 0.209, 0.8609, 0.7903], ["C", "2i", 0.2674, 0.4395, 0.7002], ["C", "2i", 0.2987, 0.0426, 0.6436], ["C", "2i", 0.3032, 0.5598, 0.7859], ["C", "2i", 0.3714, 0.7114, 0.0777], ["C", "2i", 0.3925, 0.7994, 0.9867], ["C", "2i", 0.3928, 0.8693, 0.7354], ["C", "2i", 0.4395, 0.9585, 0.6638], ["H", "2i", 0.0068, 0.1318, 0.0235], ["H", "2i", 0.0018, 0.0992, 0.6797], ["H", "2i", 0.0754, 0.0569, 0.1925], ["H", "2i", 0.1286, 0.7728, 0.5384], ["H", "2i", 0.1015, 0.4276, 0.044], ["H", "2i", 0.1366, 0.6445, 0.184], ["H", "2i", 0.1833, 0.8117, 0.1823], ["H", "2i", 0.2001, 0.2584, 0.1561], ["H", "2i", 0.2161, 0.3196, 0.9555], ["H", "2i", 0.2288, 0.393, 0.3231], ["H", "2i", 0.2279, 0.1726, 0.5563], ["H", "2i", 0.2975, 0.6075, 0.4723], ["H", "2i", 0.3577, 0.6095, 0.0306], ["H", "2i", 0.4073, 0.3927, 0.7047], ["H", "2i", 0.4171, 0.9017, 0.0383], ["H", "2i", 0.4204, 0.0383, 0.3799], ["H", "2i", 0.4735, 0.6037, 0.8574], ["H", "2i", 0.4501, 0.1982, 0.0434], ["H", "2i", 0.5013, 0.803, 0.7477], ["H", "2i", 0.4683, 0.2535, 0.8413], ["O", "2i", 0.0249, 0.261, 0.526], ["O", "2i", 0.3519, 0.1292, 0.5748]], "relaxed_in": "r²SCAN+rVV10", "before_relaxation": {"source": "a measured one from the Crystallography Open Database", "space_group": "P-1", "cell": {"a": 6.228, "b": 10.848, "c": 11.336, "alpha": 101.61, "beta": 103.42, "gamma": 103.12}, "sites": [["C", "2i", 0.0367, 0.2343, 0.0792], ["C", "2i", 0.0556, 0.3798, 0.6109], ["C", "2i", 0.0638, 0.3231, 0.9916], ["C", "2i", 0.0728, 0.9432, 0.7688], ["C", "2i", 0.0809, 0.4398, 0.3121], ["C", "2i", 0.1144, 0.031, 0.697], ["C", "2i", 0.1191, 0.56, 0.3958], ["C", "2i", 0.1289, 0.6229, 0.7813], ["C", "2i", 0.1515, 0.7153, 0.1202], ["C", "2i", 0.1698, 0.7601, 0.8682], ["C", "2i", 0.2082, 0.859, 0.7895], ["C", "2i", 0.2662, 0.4397, 0.7016], ["C", "2i", 0.2961, 0.0376, 0.6447], ["C", "2i", 0.3006, 0.5589, 0.7856], ["C", "2i", 0.3639, 0.7139, 0.075], ["C", "2i", 0.3853, 0.7991, 0.9841], ["C", "2i", 0.3884, 0.8669, 0.7346], ["C", "2i", 0.4334, 0.9542, 0.6635], ["H", "2i", 0.014, 0.1427, 0.031], ["H", "2i", 0.016, 0.0897, 0.6822], ["H", "2i", 0.054, 0.0585, 0.1929], ["H", "2i", 0.094, 0.767, 0.528], ["H", "2i", 0.098, 0.4204, 0.0405], ["H", "2i", 0.138, 0.6548, 0.1764], ["H", "2i", 0.174, 0.8067, 0.1732], ["H", "2i", 0.183, 0.2566, 0.1498], ["H", "2i", 0.198, 0.3173, 0.9619], ["H", "2i", 0.204, 0.3971, 0.3196], ["H", "2i", 0.233, 0.162, 0.557], ["H", "2i", 0.266, 0.6036, 0.4634], ["H", "2i", 0.352, 0.6229, 0.0336], ["H", "2i", 0.388, 0.3945, 0.706], ["H", "2i", 0.405, 0.8903, 0.0281], ["H", "2i", 0.445, 0.0448, 0.3766], ["H", "2i", 0.449, 0.5993, 0.8502], ["H", "2i", 0.476, 0.2022, 0.0442], ["H", "2i", 0.483, 0.8066, 0.744], ["H", "2i", 0.498, 0.2533, 0.8512], ["O", "2i", 0.0315, 0.2611, 0.5304], ["O", "2i", 0.3483, 0.1228, 0.575]]}}, "values": {"formation_energy_eV_per_atom": -0.157, "energy_above_hull_meV_per_atom": 132, "cohesive_energy_eV_per_atom": 4.94, "band_gap_eV": 3.76, "gap_is_direct": false, "least_direct_gap_eV": 3.82, "density_g_per_cm3": 1.33, "volume_Å3_per_atom": 8.39, "magnetic_order": "none", "covalent_groups_of_non_metals_per_formula_unit": {"C18H20O2": 1}, "dimensions_of_bonding": 0, "is_polar": false, "nearest_neighbours_Å": {"H–O": 0.97, "C–H": 1.08, "C–O": 1.35, "C–C": 1.39}, "neighbours": {"C1, C3, C9, C15 and C16": "2 H at 1.09 to 1.10 Å (106 to 107° apart) and 2 C at 1.52 to 1.55 Å (C–C–C 111 to 113°)", "C2 and C13": "1 O at 1.35 to 1.37 Å and 2 C at 1.39 to 1.40 Å", "C4, C5, C6, C7, C12, C14, C17 and C18": "1 H at 1.08 to 1.09 Å and 2 C at 1.39 to 1.40 Å (C–C–C 119 to 122°)", "C8 and C11": "3 C at 1.39 to 1.54 Å", "C10": "4 C (1 at 1.53, 2 at 1.54 and 1 at 1.55 Å)", "H1, H2, H3, H5, H6, H7, H8, H9, H10, H12, H13, H14, H15, H16, H17, H18, H19 and H20": "1 C at 1.08 to 1.10 Å", "H4": "1 O at 0.97 Å", "H11": "1 O at 0.98 Å, facing 1 O at 1.74 Å (O–H···O 176°)", "O1 and O2": "1 H at 0.97 to 0.98 Å and 1 C at 1.35 to 1.37 Å"}, "lowest_mixture_of_other_formulas": [{"formula": "CH4", "space_group": "I-43m", "share_of_atoms": 0.5, "formation_energy_eV_per_atom": -0.258, "structure_is_from": "the Materials Project"}, {"formula": "C", "share_of_atoms": 0.35}, {"formula": "H2O", "space_group": "R-3", "share_of_atoms": 0.15, "formation_energy_eV_per_atom": -1.067, "structure_is_from": "the Materials Project"}], "energy_above_that_mixture_meV_per_atom": 132}, "measured": ["Measured at 100 K: a = 6.228 Å, b = 10.848 Å, c = 11.336 Å, α = 101.61°, β = 103.42° and γ = 103.12° (Chemical Communications, 2006; COD 7101577). The relaxed volume is 4.0% smaller. In the measured cell, the relaxed fractional coordinates put every atom but H within 0.07 Å of its measured place, and every H within 0.21 Å. A measured place of H is often rough, above all where it was found with X-rays, which hardly see H and put it too near the atom that it is bonded to."], "notes_on_the_results": {"notes": ["DFT reaches this structure both by itself and after a learned potential has taken the relaxation's first steps. No distortion of lower symmetry was looked for, except any that an order of spins or orbitals brings, so the crystal may be unstable against one.", "The strongest bonds, judged by their lengths, form separate C₁₈H₂₀O₂ groups, and the shortest contact between those is H–O at 1.74 Å. Between atoms other than H it is O–O at 2.72 Å.", "No moments survive from a start with parallel spins.", "The band gap is indirect, from the zone-boundary point k = (0, 0, 0.5) to the zone-boundary point k = (0, 0.5, 0). The least direct gap lies at a point near k = (0.14, 0.3, 0.07). Here k is in the reciprocal axes of the conventional cell."]}, "run_times": {"relaxation_and_ground_state": ["The learned potential PET-MAD, first guess at the structure, which DFT may not use (80 atoms): 31 s on 4 vCPUs (Intel Xeon).", "r²SCAN+rVV10 single point, 2 runs (80 atoms, 16 k-points, spin-polarised): 9 to 22 s each on 16 vCPUs.", "r²SCAN+rVV10 relaxation, 4 runs (80 atoms): from 13 s (16 k-points, 2 steps) to 2.0 min (16 k-points, 12 steps) on 16 vCPUs, summing to 3.0 min.", "r²SCAN+rVV10 single point with band energies, 3 runs (80 atoms, 16 k-points): from 15 s (bands at 15 k-points) to 35 s (bands at 80 k-points) on 16 vCPUs, summing to 69 s.", "Together these used 78 vCPU-minutes."]}}